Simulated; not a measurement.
{"formula": "HfZrO4", "space_group": "I4_1md", "property": "Raman spectrum", "method": {"name": "harmonic modes at Γ, from force constants, Born charges and Raman tensors by perturbation theory in r²SCAN, with Placzek's formula for a powder's areas at 532 nm and 300 K, off resonance", "program": "The DFT code, with our own scripts for the modes, their symmetries and their areas", "known_error": "In our tests on 40 insulators, half of 110 measured Raman lines were met within 1.4%, and nine in ten within 7%; the line of largest area was the one that is measured strongest in 8 of 10 crystals (whose spectra we took from memory), and no efficiency was set against a measured one."}, "notes": ["Strongest means of largest area. Widths aren't calculated, and a narrow line may stand taller.", "Only a few kinds of bond are examined in naming a mode's motion, so it may also stretch others.", "Polar modes are given at their transverse frequencies, with only the Raman area that is scattered within about 15 cm⁻¹ of those. Their longitudinal and oblique waves scatter at other frequencies, and are left out of the lines, the total and the shares.", "The values leave out spin–orbit coupling.", "The remaining notes are on the crystal's structure and ground state.", "The gap in r²SCAN is typically 20 to 30% too narrow, by our tests."], "caution": "Some of these results are doubtful; see the notes after them.", "structure": {"cell": {"a": 6.863, "c": 6.478}, "sites": [["Hf", "4a", 0, 0, 0], ["Zr", "4a", 0, 0, 0.5], ["O", "8b", 0, 0.1942, 0.7518], ["O", "8b", 0, 0.195, 0.2479]], "relaxed_in": "r²SCAN", "starting_structure": "a calculated one from the Alexandria database"}, "values": {"lines_allowed_by_symmetry": 22, "strongest_line_cm-1": 614, "strongest_line_percent_of_area": 44, "strongest_line_efficiency_1e-9_per_cm_per_sr": 200, "total_efficiency_1e-9_per_cm_per_sr": 470, "lines": [{"frequency_cm-1": 73, "symmetry": "E", "area_percent_of_strongest": "<1", "kinetic_energy_and_motion": "Hf 44%, Zr 38%, O 18%"}, {"frequency_cm-1": 106, "symmetry": "B1", "area_percent_of_strongest": "<1", "kinetic_energy_and_motion": "Hf 67%, Zr 30%"}, {"frequency_cm-1": 123, "symmetry": "B2", "area_percent_of_strongest": "<1", "kinetic_energy_and_motion": "O 100%"}, {"frequency_cm-1": 177, "symmetry": "E", "area_percent_of_strongest": "<1", "kinetic_energy_and_motion": "Hf 67%, Zr 25%"}, {"frequency_cm-1": 210, "symmetry": "E", "area_percent_of_strongest": "<1", "kinetic_energy_and_motion": "O 78%, Zr 16%"}, {"frequency_cm-1": 216, "symmetry": "E", "area_percent_of_strongest": "<1", "kinetic_energy_and_motion": "O 79%"}, {"frequency_cm-1": 239, "symmetry": "B2", "area_percent_of_strongest": "<1", "kinetic_energy_and_motion": "O 100%"}, {"frequency_cm-1": 264, "symmetry": "A1", "area_percent_of_strongest": "<1", "kinetic_energy_and_motion": "O 73%, Hf 27%; stretches Hf–O"}, {"frequency_cm-1": 268, "symmetry": "E", "area_percent_of_strongest": "<1", "kinetic_energy_and_motion": "Zr 79%, Hf 15%"}, {"frequency_cm-1": 306, "symmetry": "B1", "area_percent_of_strongest": "<1", "kinetic_energy_and_motion": "Zr 66%, Hf 32%"}, {"frequency_cm-1": 311, "symmetry": "A1", "area_percent_of_strongest": "<1", "kinetic_energy_and_motion": "Zr 72%, Hf 19%"}, {"frequency_cm-1": 412, "symmetry": "B1", "area_percent_of_strongest": "<1", "kinetic_energy_and_motion": "O 96%; stretches Zr–O and Hf–O"}, {"frequency_cm-1": 445, "symmetry": "E", "area_percent_of_strongest": 1, "kinetic_energy_and_motion": "O 96%; stretches Zr–O"}, {"frequency_cm-1": 455, "symmetry": "E", "area_percent_of_strongest": 1, "kinetic_energy_and_motion": "O 99%; stretches Hf–O"}, {"frequency_cm-1": 464, "symmetry": "E", "area_percent_of_strongest": 92, "kinetic_energy_and_motion": "O 99%; stretches Zr–O"}, {"frequency_cm-1": 491, "symmetry": "A1", "area_percent_of_strongest": 5, "kinetic_energy_and_motion": "O 100%; stretches Zr–O and Hf–O"}, {"frequency_cm-1": 492, "symmetry": "B1", "area_percent_of_strongest": "<1", "kinetic_energy_and_motion": "O 100%; stretches Hf–O and Zr–O"}, {"frequency_cm-1": 493, "symmetry": "E", "area_percent_of_strongest": 22, "kinetic_energy_and_motion": "O 99%; stretches Hf–O"}, {"frequency_cm-1": 614, "symmetry": "A1", "area_percent_of_strongest": 100, "kinetic_energy_and_motion": "O 100%; stretches Hf–O and Zr–O"}, {"frequency_cm-1": 692, "symmetry": "A1", "area_percent_of_strongest": 4, "kinetic_energy_and_motion": "O 100%; stretches Hf–O and Zr–O"}, {"frequency_cm-1": 693, "symmetry": "B1", "area_percent_of_strongest": "<1", "kinetic_energy_and_motion": "O 100%; stretches Zr–O and Hf–O"}, {"frequency_cm-1": 790, "symmetry": "B1", "area_percent_of_strongest": "<1", "kinetic_energy_and_motion": "O 100%; stretches Hf–O and Zr–O"}], "optical_modes_by_where_symmetry_allows_them": {"Raman": "6B1 + 2B2", "Raman and infrared": "5A1 + 9E", "neither Raman nor infrared": "2A2"}, "mean_electronic_permittivity": 4.52}, "ground_state": {"method": "r²SCAN", "program": "dft", "energy_above_hull_meV_per_atom": 52, "magnetic_order": "none"}, "notes_on_the_results": {"notes": ["The line at 464 cm⁻¹ is 92% as strong as the strongest, so a small error could make them change places.", "In the vibration at 614 cm⁻¹, with the largest move of an atom taken as 0.1 Å, the first-order changes of length include −0.07 to +0.10 Å for Hf–O (2.09 Å long) and −0.06 to +0.09 Å for Zr–O (2.10 to 2.11 Å long).", "For the three strongest lines, the sites with at least 15% of the kinetic energy are: O2 (58%) and O1 (42%) in the A1 line at 614 cm⁻¹; O2 (52%) and O1 (47%) in the E line at 464 cm⁻¹; O2 (58%) and O1 (40%) in the E line at 493 cm⁻¹. An element's sites are numbered in the structure's order.", "A separate calculation of its harmonic spectrum, by frozen waves, found no imaginary mode at its own wavevectors.", "The remaining notes are on the crystal's structure and ground state.", "Another structure of this formula, one from the Materials Project in space group I4_1md too but with its atoms arranged differently, lies 14 meV per atom below the crystal."]}, "run_times": {"this_property": ["r²SCAN DFPT Γ-point phonons, permittivity and Born charges with their ground state (12 atoms, 4×4×4 k-mesh, further k-points of its own for the field's response): 26 s on 16 vCPUs (AMD EPYC).", "r²SCAN DFPT Raman tensors and χ⁽²⁾ with their ground state (12 atoms, 3×3×3 k-mesh, 4×4×4 k-mesh for the density and further k-points of its own for the field's response): 42 s on 16 vCPUs (AMD EPYC).", "Together these used 18 vCPU-minutes."]}}